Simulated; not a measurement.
{"formula": "Hf27P16", "space_group": "Immm", "property": "orbital make-up of the electronic states", "method": {"name": "r²SCAN, with Löwdin's projections of the states", "program": "our DFT code", "known_error": "In our tests on 61 crystals, our DFT code and VASP agreed within 0.05 eV on a centre and 1 point on a share nine times in ten, but another choice of orbitals often changes a share by 10 to 60% of itself, and typically moves a centre by 0.1 eV, or by 0.3 for an early metal's d and 0.7 for a metal's p."}, "notes": ["Our DFT code projects the states on free atoms' orbitals, made orthogonal by Löwdin's method, and our own script averages over energy, so counts and shares are approximate.", "A shell's centre is the mean energy of the middle 80% of its filled states, over all its element's atoms, and its marks are the means around their 10% and 90% points. Its count includes its share of the bonds, so a formally empty shell has one too.", "Energies are from the Fermi level, and states are counted down to −17 eV. A shell may have gaps between its marks, so its centre is a mean and needn't be a level. Weight in a distant band can pull a mark far out, and the centre too.", "Densities of states are of both spins, and are converged to about 5%, except beside narrow peaks and in dips. Those at the Fermi level are averaged over about 0.1 eV, so beside a steep edge they take in its tail.", "The rest of the states lies in shells that aren't named, such as most elements' outer s, or in no orbital, as between the atoms. Most metals' empty p shells aren't projected on, so their neighbours' counts and shares take in part of that weight.", "These states are calculated without spin–orbit coupling, which would split Hf 5d."], "caution": "The crystal's structure or ground state is in some doubt; see the notes after the results.", "values": {"filled_shells": {"Hf 5d": {"electrons_per_atom": 3.2, "centre_eV": -2.53, "lower_mark_eV": -7.7, "upper_mark_eV": -0.5}, "P 3p": {"electrons_per_atom": 3.7, "centre_eV": -4.45, "lower_mark_eV": -6.4, "upper_mark_eV": -2.4}}, "states_at_the_fermi_level_per_eV_per_atom": 0.41, "mean_states_per_eV_per_atom_in_ranges_from_the_fermi_level": {"−1.5 to 0 eV": 0.68, "−0.3 to 0 eV": 0.43, "0 to 0.3 eV": 0.41, "0 to 1.5 eV": 0.45}, "shares_at_the_fermi_level_percent": {"Hf 5d": 86, "P 3p": 6, "the rest": 8}, "states_at_the_fermi_level_per_eV_per_atom_of_its_element": {"Hf 5d": 0.56, "P 3p": 0.064}}, "structure": {"cell": {"a": 3.53, "b": 18.579, "c": 23.04}, "sites": [["Hf", "2a", 0, 0, 0], ["Hf", "4g", 0, 0.4165, 0], ["Hf", "4j", 0.5, 0, 0.2154], ["Hf", "4j", 0.5, 0, 0.3526], ["Hf", "8l", 0, 0.1315, 0.3912], ["Hf", "8l", 0, 0.1333, 0.1827], ["Hf", "8l", 0, 0.2457, 0.071], ["Hf", "8l", 0, 0.3136, 0.2155], ["Hf", "8l", 0, 0.4065, 0.4196], ["P", "4g", 0, 0.1386, 0], ["P", "4h", 0, 0.191, 0.5], ["P", "4i", 0, 0, 0.1246], ["P", "4i", 0, 0, 0.4392], ["P", "8l", 0, 0.0762, 0.2854], ["P", "8l", 0, 0.2689, 0.3436]], "relaxed_in": "r²SCAN", "starting_structure": "a calculated one from the Materials Project"}, "ground_state": {"method": "r²SCAN", "program": "our DFT code", "energy_above_hull_meV_per_atom": 19, "magnetic_order": "ferromagnetic", "kind_of_order_is_decided_in_this_method": false}, "notes_on_the_results": {"notes": ["Within 1.5 eV of the Fermi level the density of states, per eV and atom and averaged over about 0.1 eV, is highest (0.89) at −0.90 eV. It stays above half of that from −1.83 to −0.33 eV, which reaches beyond those 1.5 eV. Within 1.5 eV of the Fermi level it is lowest (0.38) at +0.75 eV.", "The remaining notes are on the crystal's structure and ground state.", "The magnetic order is undecided, since a rougher run with opposed spins, which are slight within the atomic spheres, ended near or below parallel spins and wasn't followed up. DFT often gives a metal weak moments that the real one lacks, so this one's may not be real."]}, "run_times": {"this_property": ["Our DFT code, r²SCAN single point with density of states (43 atoms, 10×10×10 k-mesh, 19×19×19 k-mesh for the density of states, spin-polarised): 2.6 h on 32 vCPUs (Intel Xeon)."]}}